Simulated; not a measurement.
{"formula": "TlH2PO4", "space_group": "P2_1/c", "property": "phonon spectrum", "method": {"name": "harmonic phonons by finite displacements in r²SCAN", "program": "Our DFT code for the forces and phonopy 4.13 for the interpolation, with our own scripts for the force constants and sums", "known_error": "In our tests of r²SCAN, 11 of 136 crystals with a measured structure had an imaginary mode, and in 7 crystals whose lowest mode was at 20i to 73i cm⁻¹, VASP's lay within 9 cm⁻¹ of it."}, "notes": ["The force constants are from frozen waves at 8 distinct wavevectors, on a superlattice that is at least 9 Å across.", "The LO–TO splitting is from Born charges and ε∞ found by perturbation theory in our DFT code with r²SCAN.", "The optical frequencies at Γ are without the shift of the longitudinal modes.", "The zone's boundary is listed only where a wave doubles the cell.", "The dispersion's lines are in the reciprocal axes of the conventional cell, and run from Γ up to the wave that doubles the primitive cell. A point with * is interpolated, which is least sure for the lowest branches, and can make a real mode imaginary. At ζ = 0 the longitudinal modes have their shift for that direction. On a superlattice under 10 Å across, a low mode with * can be off by half or more, as one was in our test of HfVGe. Only the lowest and the highest modes are listed, and … stands for the rest.", "A negative frequency is an imaginary one.", "Wavevectors q are in the reciprocal axes of the conventional cell.", "The vibrations are calculated without spin–orbit coupling, which can shift them with such heavy atoms.", "The remaining notes are on the crystal's structure and ground state.", "The gap in r²SCAN is typically 20 to 30% too narrow, by our tests.", "With spin–orbit coupling a gap in r²SCAN is usually too narrow, so it needn't be nearer the real one than the gap without."], "caution": "Some of these results are doubtful; see the notes after them.", "values": {"has_imaginary_modes": true, "most_imaginary_frequency_cm-1": -734, "most_imaginary_at": "Γ", "highest_frequency_cm-1": 2645, "optical_frequencies_at_gamma_cm-1": [-734, -731, 22, 25, 28, 32, 33, 39, 41, 47, 54, 54, 55, 68, 72, 74, 77, 77, 88, 92, 102, 104, 105, 113, 117, 118, 127, 132, 139, 177, 179, 294, 297, 334, 342, 343, 358, 369, 385, 391, 392, 472, 473, 480, 485, 486, 524, 534, 540, 581, 585, 620, 621, 682, 685, 761, 884, 917, 921, 923, 968, 976, 979, 987, 987, 991, 998, 1003, 1046, 1090, 1091, 1101, 1119, 1127, 1132, 1154, 1154, 1179, 1181, 1205, 1247, 1262, 1267, 1276, 1302, 1439, 1444, 1467, 1469, 2505, 2505, 2508, 2509], "highest_longitudinal_frequency_at_gamma_cm-1": 2642, "frequencies_at_zone_boundary_cm-1": {"q = (0, 0, 1/2)": [-732, -732, 15, 15, 15, 15, 31, 31, 36, 36, 39, 39, 41, 41, 55, 55, 71, 71, 77, 77, 93, 93, 100, 100, 107, 107, 113, 113, 126, 126, 133, 133, 179, 179, 295, 295, 337, 337, 353, 353, 389, 389, 393, 393, 476, 476, 486, 486, 528, 528, 538, 538, 583, 583, 620, 620, 684, 684, 885, 885, 922, 922, 969, 969, 982, 982, 990, 990, 1000, 1000, 1061, 1061, 1091, 1091, 1113, 1113, 1130, 1130, 1154, 1154, 1181, 1181, 1253, 1253, 1273, 1273, 1303, 1303, 1444, 1444, 1469, 1469, 2505, 2505, 2508, 2508], "q = (0, 1/2, 1/2)": [-705, -705, -186, -186, 34, 34, 35, 35, 37, 37, 40, 40, 51, 51, 56, 56, 66, 66, 70, 70, 82, 82, 101, 101, 111, 111, 119, 119, 133, 133, 145, 145, 230, 230, 290, 290, 308, 308, 334, 334, 363, 363, 399, 399, 431, 431, 491, 491, 516, 516, 537, 537, 576, 576, 622, 622, 638, 638, 690, 690, 887, 887, 907, 907, 998, 998, 1001, 1001, 1028, 1028, 1032, 1032, 1090, 1090, 1117, 1117, 1155, 1155, 1166, 1166, 1180, 1180, 1195, 1195, 1253, 1253, 1290, 1290, 1440, 1440, 1471, 1471, 2619, 2619, 2622, 2622], "q = (0, 1/2, 0)": [-705, -705, -187, -187, 33, 33, 34, 34, 36, 36, 41, 41, 50, 50, 58, 58, 67, 67, 70, 70, 78, 78, 100, 100, 109, 109, 120, 120, 137, 137, 144, 144, 230, 230, 290, 290, 307, 307, 334, 334, 363, 363, 399, 399, 432, 432, 491, 491, 516, 516, 537, 537, 577, 577, 622, 622, 637, 637, 691, 691, 887, 887, 907, 907, 998, 998, 1001, 1001, 1026, 1026, 1033, 1033, 1090, 1090, 1116, 1116, 1155, 1155, 1166, 1166, 1180, 1180, 1194, 1194, 1253, 1253, 1290, 1290, 1440, 1440, 1471, 1471, 2618, 2618, 2624, 2624], "q = (1/2, 1/2, 1/2)": [-437, -437, -424, -424, 31, 31, 35, 35, 38, 38, 40, 40, 41, 41, 45, 45, 55, 55, 64, 64, 87, 87, 94, 94, 101, 101, 115, 115, 118, 118, 127, 127, 245, 245, 267, 267, 307, 307, 347, 347, 354, 354, 360, 360, 453, 453, 500, 500, 512, 512, 516, 516, 548, 548, 567, 567, 666, 666, 712, 712, 894, 894, 895, 895, 999, 999, 1003, 1003, 1030, 1030, 1030, 1030, 1088, 1088, 1104, 1104, 1161, 1161, 1170, 1170, 1177, 1177, 1196, 1196, 1253, 1253, 1296, 1296, 1440, 1440, 1461, 1461, 2625, 2625, 2626, 2626], "q = (1/2, 1/2, 0)": [-437, -437, -424, -424, 30, 30, 36, 36, 37, 37, 38, 38, 44, 44, 48, 48, 52, 52, 66, 66, 85, 85, 95, 95, 102, 102, 110, 110, 116, 116, 133, 133, 245, 245, 267, 267, 307, 307, 346, 346, 355, 355, 360, 360, 453, 453, 500, 500, 512, 512, 516, 516, 548, 548, 567, 567, 666, 666, 712, 712, 894, 894, 895, 895, 999, 999, 1004, 1004, 1028, 1028, 1031, 1031, 1088, 1088, 1104, 1104, 1160, 1160, 1170, 1170, 1177, 1177, 1197, 1197, 1253, 1253, 1296, 1296, 1440, 1440, 1461, 1461, 2624, 2624, 2627, 2627], "q = (1/2, 0, 0)": [-236, -212, -209, -111, 28, 28, 32, 33, 36, 37, 37, 40, 48, 50, 59, 68, 72, 72, 74, 79, 93, 104, 109, 109, 122, 123, 134, 134, 145, 156, 157, 174, 182, 182, 201, 281, 294, 305, 331, 339, 353, 370, 371, 372, 430, 437, 481, 483, 514, 514, 516, 516, 564, 594, 607, 618, 685, 696, 721, 744, 909, 914, 919, 926, 974, 976, 981, 981, 987, 991, 992, 1000, 1094, 1103, 1103, 1130, 1148, 1149, 1164, 1165, 1182, 1185, 1191, 1200, 1258, 1270, 1273, 1283, 1439, 1439, 1462, 1463, 2512, 2514, 2515, 2516], "q = (1/2, 0, 1/2)": [-229, -229, -152, -152, 28, 28, 30, 30, 36, 36, 38, 38, 50, 50, 63, 63, 74, 74, 78, 78, 98, 98, 110, 110, 123, 123, 130, 130, 137, 137, 178, 178, 187, 187, 236, 236, 299, 299, 336, 336, 358, 358, 371, 371, 432, 432, 482, 482, 512, 512, 519, 519, 573, 573, 616, 616, 691, 691, 731, 731, 911, 911, 923, 923, 975, 975, 981, 981, 988, 988, 997, 997, 1098, 1098, 1118, 1118, 1148, 1148, 1164, 1164, 1183, 1183, 1197, 1197, 1263, 1263, 1279, 1279, 1439, 1439, 1463, 1463, 2513, 2513, 2515, 2515]}, "dispersion_cm-1": {"(ζ, 0, 0)": {"ζ = 0": [-734, -384, 0, 0, 0, 22, 25, 27, 32, 33, 39, 41, 47, 54, 55, 60, 68, "…", 1469, 2505, 2508, 2509, 2519], "ζ = 1/4*": [-604, -339, -24, -8, 17, 23, 28, 30, 32, 33, 39, 39, 46, 51, 58, "…", 1465, 2509, 2511, 2512, 2518], "ζ = 1/2": [-236, -212, -209, -111, 28, 28, 32, 33, 36, 37, 37, 40, 48, 50, 59, "…", 1463, 2512, 2514, 2515, 2516]}, "(0, ζ, 0)": {"ζ = 0": [-731, -704, 0, 0, 0, 22, 25, 28, 32, 33, 39, 41, 47, 54, 55, 62, 68, "…", 1474, 2505, 2505, 2508, 2642], "ζ = 1/4*": [-714, -704, -32, -28, 22, 26, 27, 32, 34, 38, 39, 42, 47, 49, 54, "…", 1473, 2553, 2557, 2596, 2645], "ζ = 1/2": [-705, -705, -187, -187, 33, 33, 34, 34, 36, 36, 41, 41, 50, 50, 58, 58, 67, 67, 70, 70, 78, 78, 100, 100, 109, 109, 120, 120, 137, 137, "…", 1290, 1290, 1440, 1440, 1471, 1471, 2618, 2618, 2624, 2624]}, "(0, 0, ζ)": {"ζ = 0": [-734, -729, 0, 0, 0, 22, 25, 27, 32, 33, 39, 41, 47, 54, 55, 55, 68, 74, "…", 1469, 2505, 2506, 2508, 2509], "ζ = 1/4*": [-733, -730, 8, 8, 16, 20, 22, 30, 33, 34, 40, 40, 45, 49, 55, "…", 1469, 2505, 2506, 2508, 2509], "ζ = 1/2": [-732, -732, 15, 15, 15, 15, 31, 31, 36, 36, 39, 39, 41, 41, 55, 55, 71, 71, 77, 77, 93, 93, 100, 100, 107, 107, 113, 113, 126, 126, "…", 1303, 1303, 1444, 1444, 1469, 1469, 2505, 2505, 2508, 2508]}}, "density_of_states": {"bin_width_cm-1": 200, "percent_of_modes": [31, 11, 12, 5, 9, 15, 5, 4, 0, 0, 0, 0, 3, 2], "percent_imaginary": 3.9}, "mean_frequency_cm-1": null, "zero_point_energy_meV_per_atom": null, "vibrational_entropy_J_per_K_mol_atoms": null, "isochoric_heat_capacity_J_per_K_mol_atoms": null}, "structure": {"cell": {"a": 6.49, "b": 4.51, "c": 14.058, "beta": 92.95}, "sites": [["Tl", "4e", 0.231, 0.0166, 0.3712], ["H", "2a", 0, 0, 0], ["H", "2b", 0.5, 0, 0], ["H", "4e", 0.2634, 0.5264, 0.1827], ["P", "4e", 0.2642, 0.5155, 0.6207], ["O", "4e", 0.1182, 0.6589, 0.5438], ["O", "4e", 0.162, 0.2275, 0.1761], ["O", "4e", 0.3341, 0.7287, 0.192], ["O", "4e", 0.4599, 0.102, 0.0755]], "relaxed_in": "r²SCAN", "starting_structure": "a calculated one from the Materials Project"}, "ground_state": {"method": "r²SCAN", "program": "our DFT code", "energy_above_hull_meV_per_atom": 6, "magnetic_order": "none"}, "notes_on_the_results": {"notes": ["There are imaginary modes at 8 of the 8 wavevectors that were calculated. The lowest calculated mode is 734i cm⁻¹ at Γ. It has 73% of its kinetic energy on H and 18% on P. H moves furthest. So the crystal would distort at 0 K, unless zero-point motion prevents it. Heat can make such a structure stable, which harmonic phonons can't show.", "The sums over the modes don't count as values, since they need every mode to be real. With every imaginary mode, which is 3.9% of all, taken as a real one of the same size, the sums over the zone give a mean frequency of 658 cm⁻¹, a zero-point energy of 122.4 meV per atom, and at 298 K an entropy of 20.3 and a heat capacity of 14.0 J/(K·mol of atoms). The lowest gap in the spectrum runs from 411 to 428 cm⁻¹.", "The remaining notes are on the crystal's structure and ground state.", "The crystal lies 6 meV per atom above another structure of this formula, a measured one (COD 2103432) in space group P-1."]}, "run_times": {"this_property": ["Our DFT code, r²SCAN single point (32 atoms, 32 k-points): 22 s on 4 vCPUs (AMD EPYC).", "Our DFT code, r²SCAN single point, 227 runs: from 8 s (32 atoms, 32 k-points) to 27 s (64 atoms, 16 k-points) on 16 vCPUs, summing to 59 min.", "Our DFT code, r²SCAN DFPT permittivity and Born charges with their ground state (32 atoms, 24 k-points, further k-points of its own for the field's response): 22 s on 16 vCPUs (AMD EPYC).", "phonopy, phonon spectrum and thermal properties from given force constants (32 atoms): 11 s on 4 vCPUs (AMD EPYC).", "phonopy, phonon density of states from given force constants (32 atoms): 4 s on 4 vCPUs (AMD EPYC).", "phonopy, phonon dispersion from given force constants (32 atoms): 2 s on 4 vCPUs (AMD EPYC).", "Together these used 16 vCPU-hours."]}}